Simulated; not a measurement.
{"formula": "Cu2CdSnTeSe3", "space_group": "Cm", "property": "point defect", "of": {"defect": "Se on Te's site"}, "method": {"name": "HSE06 supercell at one k-point, with the atoms held where r²SCAN+rVV10 left them after a search in PBEsol, and corrected for its size", "program": "VASP 6.6.1, with our DFT code for the band gap and the permittivities, and pydefect 0.10.1 for the correction", "known_error": "This sort of defect wasn't checked systematically, but donors' levels deeper than 0.1 eV were 0.3 eV from measured ones on average, and anion vacancies' 0.5 eV; those tests had no host whose gap r²SCAN closes."}, "notes": ["An electron that might trap itself beside it wasn't sought. Only the nearest neighbours are listed, so longer bonds may be left out.", "The remaining notes are on the crystal's structure and ground state.", "r²SCAN+rVV10 puts Cu's and Ag's filled d levels too high, so such a compound's gap is typically 0.6 to 1.1 eV too narrow, and can close."], "caution": "Some of these results are doubtful; see the notes after them.", "values": {"host_band_gap_eV": 0.6, "stable_charges": [0], "transition_levels": []}, "structure": {"cell": {"a": 8.385, "b": 8.365, "c": 7.141, "beta": 125.45}, "sites": [["Cu", "4b", 0, 0.237, 0], ["Cd", "2a", 0.4948, 0, 0.4763], ["Sn", "2a", 0.98, 0, 0.4839], ["Te", "2a", 0.383, 0, 0.777], ["Se", "2a", 0.8825, 0, 0.7668], ["Se", "4b", 0.352, 0.257, 0.2074]], "relaxed_in": "r²SCAN+rVV10", "starting_structure": "a calculated one from the Open Quantum Materials Database"}, "ground_state": {"method": "r²SCAN+rVV10", "program": "our DFT code", "energy_above_hull_meV_per_atom": 21, "magnetic_order": "none"}, "repeats": [{"of": "the study of a defect in HSE06", "report": ["Our DFT code repeated one HSE06 run for each charge that counts, on the structure that was picked from VASP's runs, with its own PAW files. Counting from the valence-band top, it has no level in the gap. VASP's values are in brackets. The gap, the step from the supercell's k-point to the true valence-band top and the permittivity weren't repeated. Our DFT code's orbitals weren't examined, so VASP's runs decide which states count.", "VASP finds no donor level, and the states that our DFT code repeated give none. VASP finds no acceptor level, and the states that our DFT code repeated give none."], "run_times": {"this_calculation": ["Our DFT code, HSE06 single point, 2 runs (48 atoms, 1 k-point): 77 to 88 s each on 16 vCPUs (AMD EPYC).", "Our DFT code, r²SCAN+rVV10 single point with band energies (8 atoms, 100 k-points, bands at 26 k-points): 22 s on 4 vCPUs (AMD EPYC).", "Together these used 45 vCPU-minutes."]}}], "notes_on_the_results": {"notes": ["Charges from +2 to −2 were calculated, in a supercell of 48 atoms whose images lie 11.0 Å apart. There, at one mean-value k-point, away from Γ, VASP relaxed 15 defect structures with PBEsol, and then, with r²SCAN+rVV10, the best at each charge that the defect held. A relaxation stops, often at its first step in the second functional, once it is predicted to gain under 4 meV more in the first or 8 meV in the second, and that gain is counted. One that runs out of steps may have up to 50 meV left. The size correction (after Kumagai and Oba) uses a static permittivity of 13.0 to 13.8 by axis, from our DFT code's perturbation theory with r²SCAN. That functional gives this crystal next to no gap, so the permittivity is a rough one, from a coarse k-mesh that avoids the points of high symmetry.", "VASP then ran HSE06 on one of the defect's structures and on the perfect cell, with the atoms held. Those are the states that were stable in r²SCAN or might become so, and the hybrid hasn't tested any other charge. The valence-band top is the perfect cell's highest level, moved by r²SCAN's step from its k-point to the true top, and the gap of 0.6 eV is HSE06's by our DFT code. Spin–orbit coupling is left out, and may narrow that gap by up to a few tenths of an eV.", "The defect is neutral at every Fermi level, with no level found in the gap. No positive state was found to be stable in the gap. No negative state was found to be stable in the gap.", "Counting from the valence-band top, the study from r²SCAN+rVV10's energies, in the same gap, has no level in the gap.", "At a charge of 0, it has 2 Cu at 2.43 Å, 1 Sn at 2.60 Å and 1 Cd at 2.67 Å, where Te had 2 Cu at 2.55 Å, 1 Sn at 2.76 Å and 1 Cd at 2.80 Å.", "In r²SCAN+rVV10 the crystal's bands meet or nearly do, so its step to the valence-band top is rough."]}, "run_times": {"this_property": ["Our DFT code, r²SCAN single point (8 atoms, 48 k-points): 13 s on 4 vCPUs (AMD EPYC).", "Our DFT code, r²SCAN single point (8 atoms, 420 k-points): 29 s on 16 vCPUs (AMD EPYC).", "Our DFT code, r²SCAN single point with band energies (8 atoms, 245 k-points, bands at 334 k-points): 28 s on 16 vCPUs (AMD EPYC).", "Our DFT code, r²SCAN single point with band energies, 3 runs (8 atoms): from 28 s (100 k-points, bands at 4 k-points) to 79 s (245 k-points, bands at 5 k-points) on 4 vCPUs, summing to 2.7 min.", "Our DFT code, HSE06 single point with band energies, 2 runs (8 atoms, 75 k-points): 2.2 min (bands at 3 k-points) and 2.6 min (bands at 5 k-points) on 16 vCPUs (AMD EPYC).", "Our DFT code, HSE06 single point (8 atoms, 75 k-points): 1.7 min on 16 vCPUs (AMD EPYC).", "Our DFT code, r²SCAN DFPT permittivity and Born charges with their ground state (8 atoms, 45 k-points): 8.8 min on 4 vCPUs (Intel Xeon 6975P-C).", "Our DFT code, r²SCAN DFPT Γ-point phonons with their ground state (8 atoms, 45 k-points): 36 min on 4 vCPUs (AMD EPYC 9R45).", "pydefect, finite-size charge corrections, 12 runs: 2 to 3 s each on 4 vCPUs, summing to 32 s.", "Its runs, timed or not, include those on the perfect crystal, and the semilocal search for the defect's structures."]}}